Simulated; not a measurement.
{"series": "Core levels after adsorption of Mo(CO)6 on bare silicides and aluminides", "what_changes": "the compound", "about": "These values are gathered from the members' own records, and the series may have further members that aren't given here. A pair of members is compared in the methods that have both. The methods disagree on it if two put it in opposite orders, each by more than any stated margin, and it's otherwise too close to tell if one is within that margin. Signs are counted likewise. A percentage is null where the mean size is within the margin. Agreement between methods doesn't show that they're right.", "quantities": [{"quantity": "Mo 3d5/2 binding energy from the Fermi level, in eV", "methods_and_checks": ["Plane-wave PAW DFT in VASP 6.6.1, as the difference of total energies with and without a core hole, corrected on a surface for the hole's periodic images. Each functional takes the same structure, which r²SCAN+rVV10 in our DFT code relaxed, mostly from a learned potential's proposal. Each element's binding energies are tied to one measured line, so the functionals' agreement on their size shows little, and it's their changes between members that test them. The runs have a frozen core, and on our test molecules r²SCAN's 2p shifts of Al, Si, P and S were on average 6 to 7% larger than all-electron PySCF's, by up to 0.6 eV, and some metals' were off by as large a share or more. A small shift whose initial- and final-state parts nearly cancel can be off by a larger one. A member with unlike atoms of an element gives the sort that its note names. Unless the quantity names an element, that atom can be of another element from one member to the next, as the one that binds comes first. Outside metals each face has its own zero, its vacuum level, so a change of binding energy between faces includes that of their potentials, and spectra wouldn't show it as it stands. Members can differ in their site and coverage, and their own records have the known errors."], "members": [{"member": "bare C54-TiSi₂(001)", "note": "", "r²SCAN": 227.98, "RPBE": 227.98, "PBEsol": 227.94}, {"member": "bare CoSi₂(111), ending in a Si–Co–Si trilayer", "note": "", "r²SCAN": 228.08, "RPBE": 228.09, "PBEsol": 228.05}, {"member": "bare NiSi(010), in the setting Pnma, whose b is the shortest axis", "note": "", "r²SCAN": 228.1, "RPBE": 228.11, "PBEsol": 228.07}, {"member": "bare NiAl(110)", "note": "", "r²SCAN": 228.6, "RPBE": 228.58, "PBEsol": 228.52}, {"member": "bare RuAl(110)", "note": "", "r²SCAN": 227.72, "RPBE": 227.76, "PBEsol": 227.72}], "agreement": {"margin": 0.1, "all methods": {"on_each_member's_sign": {"agree": 5, "disagree": 0}, "on_each_pair's_order": {"agree": 8, "disagree": 0, "too_close_to_tell": 2}}, "RPBE against r²SCAN": {"on_each_member's_sign": {"agree": 5, "disagree": 0}, "on_each_pair's_order": {"agree": 8, "disagree": 0, "too_close_to_tell": 2}, "mean_difference": 0.008, "mean_absolute_difference_as_percent_of_the_mean_size": 0.0, "mean_absolute_difference_in_changes_between_members_as_percent_of_their_mean_size": 6.9}, "PBEsol against r²SCAN": {"on_each_member's_sign": {"agree": 5, "disagree": 0}, "on_each_pair's_order": {"agree": 8, "disagree": 0, "too_close_to_tell": 2}, "mean_difference": -0.036, "mean_absolute_difference_as_percent_of_the_mean_size": 0.0, "mean_absolute_difference_in_changes_between_members_as_percent_of_their_mean_size": 9.0}}}, {"quantity": "shift from free Mo(CO)6's Mo bonded to 6 C, in eV", "methods_and_checks": ["Plane-wave PAW DFT in VASP 6.6.1, as the difference of total energies with and without a core hole, corrected on a surface for the hole's periodic images. Each functional takes the same structure, which r²SCAN+rVV10 in our DFT code relaxed, mostly from a learned potential's proposal. Each element's binding energies are tied to one measured line, so the functionals' agreement on their size shows little, and it's their changes between members that test them. The runs have a frozen core, and on our test molecules r²SCAN's 2p shifts of Al, Si, P and S were on average 6 to 7% larger than all-electron PySCF's, by up to 0.6 eV, and some metals' were off by as large a share or more. A small shift whose initial- and final-state parts nearly cancel can be off by a larger one. A member with unlike atoms of an element gives the sort that its note names. Unless the quantity names an element, that atom can be of another element from one member to the next, as the one that binds comes first. Outside metals each face has its own zero, its vacuum level, so a change of binding energy between faces includes that of their potentials, and spectra wouldn't show it as it stands. Members can differ in their site and coverage, and their own records have the known errors."], "members": [{"member": "bare C54-TiSi₂(001)", "note": "", "r²SCAN": -3.11, "RPBE": -3.07, "PBEsol": -3.0}, {"member": "bare CoSi₂(111), ending in a Si–Co–Si trilayer", "note": "", "r²SCAN": -1.48, "RPBE": -1.56, "PBEsol": -1.54}, {"member": "bare NiSi(010), in the setting Pnma, whose b is the shortest axis", "note": "", "r²SCAN": -2.03, "RPBE": -2.06, "PBEsol": -2.0}, {"member": "bare NiAl(110)", "note": "", "r²SCAN": -1.42, "RPBE": -1.52, "PBEsol": -1.46}, {"member": "bare RuAl(110)", "note": "", "r²SCAN": -2.38, "RPBE": -2.37, "PBEsol": -2.27}], "agreement": {"margin": 0.1, "all methods": {"on_each_member's_sign": {"agree": 5, "disagree": 0}, "on_each_pair's_order": {"agree": 9, "disagree": 0, "too_close_to_tell": 1}}, "RPBE against r²SCAN": {"on_each_member's_sign": {"agree": 5, "disagree": 0}, "on_each_pair's_order": {"agree": 9, "disagree": 0, "too_close_to_tell": 1}, "mean_difference": -0.032, "mean_absolute_difference_as_percent_of_the_mean_size": 2.5, "mean_absolute_difference_in_changes_between_members_as_percent_of_their_mean_size": 8.6}, "PBEsol against r²SCAN": {"on_each_member's_sign": {"agree": 5, "disagree": 0}, "on_each_pair's_order": {"agree": 9, "disagree": 0, "too_close_to_tell": 1}, "mean_difference": 0.03, "mean_absolute_difference_as_percent_of_the_mean_size": 3.4, "mean_absolute_difference_in_changes_between_members_as_percent_of_their_mean_size": 11.4}}}, {"quantity": "O 1s binding energy from the Fermi level, in eV", "methods_and_checks": ["Plane-wave PAW DFT in VASP 6.6.1, as the difference of total energies with and without a core hole, corrected on a surface for the hole's periodic images. Each functional takes the same structure, which r²SCAN+rVV10 in our DFT code relaxed, mostly from a learned potential's proposal. Each element's binding energies are tied to one measured line, so the functionals' agreement on their size shows little, and it's their changes between members that test them. The runs have a frozen core, and on our test molecules r²SCAN's 2p shifts of Al, Si, P and S were on average 6 to 7% larger than all-electron PySCF's, by up to 0.6 eV, and some metals' were off by as large a share or more. A small shift whose initial- and final-state parts nearly cancel can be off by a larger one. A member with unlike atoms of an element gives the sort that its note names. Unless the quantity names an element, that atom can be of another element from one member to the next, as the one that binds comes first. Outside metals each face has its own zero, its vacuum level, so a change of binding energy between faces includes that of their potentials, and spectra wouldn't show it as it stands. Members can differ in their site and coverage, and their own records have the known errors."], "members": [{"member": "bare C54-TiSi₂(001)", "note": "", "r²SCAN": 531.69, "RPBE": 531.64, "PBEsol": 531.83}, {"member": "bare CoSi₂(111), ending in a Si–Co–Si trilayer", "note": "", "r²SCAN": 531.53, "RPBE": 531.53, "PBEsol": 531.68}, {"member": "bare NiSi(010), in the setting Pnma, whose b is the shortest axis", "note": "", "r²SCAN": 531.94, "RPBE": 531.91, "PBEsol": 532.06}, {"member": "bare NiAl(110)", "note": "", "r²SCAN": 531.67, "RPBE": 531.63, "PBEsol": 531.77}, {"member": "bare RuAl(110)", "note": "", "r²SCAN": 531.03, "RPBE": 531.05, "PBEsol": 531.21}], "agreement": {"margin": 0.1, "all methods": {"on_each_member's_sign": {"agree": 5, "disagree": 0}, "on_each_pair's_order": {"agree": 8, "disagree": 0, "too_close_to_tell": 2}}, "RPBE against r²SCAN": {"on_each_member's_sign": {"agree": 5, "disagree": 0}, "on_each_pair's_order": {"agree": 8, "disagree": 0, "too_close_to_tell": 2}, "mean_difference": -0.02, "mean_absolute_difference_as_percent_of_the_mean_size": 0.0, "mean_absolute_difference_in_changes_between_members_as_percent_of_their_mean_size": 9.1}, "PBEsol against r²SCAN": {"on_each_member's_sign": {"agree": 5, "disagree": 0}, "on_each_pair's_order": {"agree": 8, "disagree": 0, "too_close_to_tell": 2}, "mean_difference": 0.138, "mean_absolute_difference_as_percent_of_the_mean_size": 0.0, "mean_absolute_difference_in_changes_between_members_as_percent_of_their_mean_size": 9.6}}}, {"quantity": "shift from free Mo(CO)6's O bonded to C, in eV", "methods_and_checks": ["Plane-wave PAW DFT in VASP 6.6.1, as the difference of total energies with and without a core hole, corrected on a surface for the hole's periodic images. Each functional takes the same structure, which r²SCAN+rVV10 in our DFT code relaxed, mostly from a learned potential's proposal. Each element's binding energies are tied to one measured line, so the functionals' agreement on their size shows little, and it's their changes between members that test them. The runs have a frozen core, and on our test molecules r²SCAN's 2p shifts of Al, Si, P and S were on average 6 to 7% larger than all-electron PySCF's, by up to 0.6 eV, and some metals' were off by as large a share or more. A small shift whose initial- and final-state parts nearly cancel can be off by a larger one. A member with unlike atoms of an element gives the sort that its note names. Unless the quantity names an element, that atom can be of another element from one member to the next, as the one that binds comes first. Outside metals each face has its own zero, its vacuum level, so a change of binding energy between faces includes that of their potentials, and spectra wouldn't show it as it stands. Members can differ in their site and coverage, and their own records have the known errors."], "members": [{"member": "bare C54-TiSi₂(001)", "note": "", "r²SCAN": -4.33, "RPBE": -4.26, "PBEsol": -4.13}, {"member": "bare CoSi₂(111), ending in a Si–Co–Si trilayer", "note": "", "r²SCAN": -2.96, "RPBE": -2.98, "PBEsol": -2.92}, {"member": "bare NiSi(010), in the setting Pnma, whose b is the shortest axis", "note": "", "r²SCAN": -3.12, "RPBE": -3.12, "PBEsol": -3.0}, {"member": "bare NiAl(110)", "note": "", "r²SCAN": -3.29, "RPBE": -3.32, "PBEsol": -3.21}, {"member": "bare RuAl(110)", "note": "", "r²SCAN": -4.01, "RPBE": -3.94, "PBEsol": -3.79}], "agreement": {"margin": 0.1, "all methods": {"on_each_member's_sign": {"agree": 5, "disagree": 0}, "on_each_pair's_order": {"agree": 9, "disagree": 0, "too_close_to_tell": 1}}, "RPBE against r²SCAN": {"on_each_member's_sign": {"agree": 5, "disagree": 0}, "on_each_pair's_order": {"agree": 10, "disagree": 0}, "mean_difference": 0.018, "mean_absolute_difference_as_percent_of_the_mean_size": 1.1, "mean_absolute_difference_in_changes_between_members_as_percent_of_their_mean_size": 8.0}, "PBEsol against r²SCAN": {"on_each_member's_sign": {"agree": 5, "disagree": 0}, "on_each_pair's_order": {"agree": 9, "disagree": 0, "too_close_to_tell": 1}, "mean_difference": 0.132, "mean_absolute_difference_as_percent_of_the_mean_size": 3.7, "mean_absolute_difference_in_changes_between_members_as_percent_of_their_mean_size": 13.2}}}, {"quantity": "C 1s binding energy from the Fermi level, in eV", "methods_and_checks": ["Plane-wave PAW DFT in VASP 6.6.1, as the difference of total energies with and without a core hole, corrected on a surface for the hole's periodic images. Each functional takes the same structure, which r²SCAN+rVV10 in our DFT code relaxed, mostly from a learned potential's proposal. Each element's binding energies are tied to one measured line, so the functionals' agreement on their size shows little, and it's their changes between members that test them. The runs have a frozen core, and on our test molecules r²SCAN's 2p shifts of Al, Si, P and S were on average 6 to 7% larger than all-electron PySCF's, by up to 0.6 eV, and some metals' were off by as large a share or more. A small shift whose initial- and final-state parts nearly cancel can be off by a larger one. A member with unlike atoms of an element gives the sort that its note names. Unless the quantity names an element, that atom can be of another element from one member to the next, as the one that binds comes first. Outside metals each face has its own zero, its vacuum level, so a change of binding energy between faces includes that of their potentials, and spectra wouldn't show it as it stands. Members can differ in their site and coverage, and their own records have the known errors."], "members": [{"member": "bare C54-TiSi₂(001)", "note": "", "r²SCAN": 284.16, "RPBE": 284.22, "PBEsol": 284.45}, {"member": "bare CoSi₂(111), ending in a Si–Co–Si trilayer", "note": "", "r²SCAN": 284.52, "RPBE": 284.6, "PBEsol": 284.84}, {"member": "bare NiSi(010), in the setting Pnma, whose b is the shortest axis", "note": "", "r²SCAN": 284.04, "RPBE": 284.11, "PBEsol": 284.34}, {"member": "bare NiAl(110)", "note": "", "r²SCAN": 285.44, "RPBE": 285.37, "PBEsol": 285.59}, {"member": "bare RuAl(110)", "note": "", "r²SCAN": 285.21, "RPBE": 285.2, "PBEsol": 285.43}], "agreement": {"margin": 0.1, "all methods": {"on_each_member's_sign": {"agree": 5, "disagree": 0}, "on_each_pair's_order": {"agree": 10, "disagree": 0}}, "RPBE against r²SCAN": {"on_each_member's_sign": {"agree": 5, "disagree": 0}, "on_each_pair's_order": {"agree": 10, "disagree": 0}, "mean_difference": 0.026, "mean_absolute_difference_as_percent_of_the_mean_size": 0.0, "mean_absolute_difference_in_changes_between_members_as_percent_of_their_mean_size": 9.9}, "PBEsol against r²SCAN": {"on_each_member's_sign": {"agree": 5, "disagree": 0}, "on_each_pair's_order": {"agree": 10, "disagree": 0}, "mean_difference": 0.256, "mean_absolute_difference_as_percent_of_the_mean_size": 0.1, "mean_absolute_difference_in_changes_between_members_as_percent_of_their_mean_size": 10.9}}}, {"quantity": "shift from free Mo(CO)6's C bonded to O and Mo, in eV", "methods_and_checks": ["Plane-wave PAW DFT in VASP 6.6.1, as the difference of total energies with and without a core hole, corrected on a surface for the hole's periodic images. Each functional takes the same structure, which r²SCAN+rVV10 in our DFT code relaxed, mostly from a learned potential's proposal. Each element's binding energies are tied to one measured line, so the functionals' agreement on their size shows little, and it's their changes between members that test them. The runs have a frozen core, and on our test molecules r²SCAN's 2p shifts of Al, Si, P and S were on average 6 to 7% larger than all-electron PySCF's, by up to 0.6 eV, and some metals' were off by as large a share or more. A small shift whose initial- and final-state parts nearly cancel can be off by a larger one. A member with unlike atoms of an element gives the sort that its note names. Unless the quantity names an element, that atom can be of another element from one member to the next, as the one that binds comes first. Outside metals each face has its own zero, its vacuum level, so a change of binding energy between faces includes that of their potentials, and spectra wouldn't show it as it stands. Members can differ in their site and coverage, and their own records have the known errors."], "members": [{"member": "bare C54-TiSi₂(001)", "note": "", "r²SCAN": -5.48, "RPBE": -5.18, "PBEsol": -5.11}, {"member": "bare CoSi₂(111), ending in a Si–Co–Si trilayer", "note": "", "r²SCAN": -3.59, "RPBE": -3.4, "PBEsol": -3.37}, {"member": "bare NiSi(010), in the setting Pnma, whose b is the shortest axis", "note": "", "r²SCAN": -4.64, "RPBE": -4.41, "PBEsol": -4.33}, {"member": "bare NiAl(110)", "note": "", "r²SCAN": -3.14, "RPBE": -3.07, "PBEsol": -3.0}, {"member": "bare RuAl(110)", "note": "", "r²SCAN": -3.44, "RPBE": -3.27, "PBEsol": -3.18}], "agreement": {"margin": 0.1, "all methods": {"on_each_member's_sign": {"agree": 5, "disagree": 0}, "on_each_pair's_order": {"agree": 10, "disagree": 0}}, "RPBE against r²SCAN": {"on_each_member's_sign": {"agree": 5, "disagree": 0}, "on_each_pair's_order": {"agree": 10, "disagree": 0}, "mean_difference": 0.192, "mean_absolute_difference_as_percent_of_the_mean_size": 4.7, "mean_absolute_difference_in_changes_between_members_as_percent_of_their_mean_size": 8.8}, "PBEsol against r²SCAN": {"on_each_member's_sign": {"agree": 5, "disagree": 0}, "on_each_pair's_order": {"agree": 10, "disagree": 0}, "mean_difference": 0.26, "mean_absolute_difference_as_percent_of_the_mean_size": 6.4, "mean_absolute_difference_in_changes_between_members_as_percent_of_their_mean_size": 9.4}}}, {"quantity": "shift from the substrate's own line, of a surface atom that the species has changed, in eV", "methods_and_checks": ["Plane-wave PAW DFT in VASP 6.6.1, as the difference of total energies with and without a core hole, corrected on a surface for the hole's periodic images. Each functional takes the same structure, which r²SCAN+rVV10 in our DFT code relaxed, mostly from a learned potential's proposal. Each element's binding energies are tied to one measured line, so the functionals' agreement on their size shows little, and it's their changes between members that test them. The runs have a frozen core, and on our test molecules r²SCAN's 2p shifts of Al, Si, P and S were on average 6 to 7% larger than all-electron PySCF's, by up to 0.6 eV, and some metals' were off by as large a share or more. A small shift whose initial- and final-state parts nearly cancel can be off by a larger one. A member with unlike atoms of an element gives the sort that its note names. Unless the quantity names an element, that atom can be of another element from one member to the next, as the one that binds comes first. Outside metals each face has its own zero, its vacuum level, so a change of binding energy between faces includes that of their potentials, and spectra wouldn't show it as it stands. Members can differ in their site and coverage, and their own records have the known errors."], "members": [{"member": "bare C54-TiSi₂(001)", "note": "2p3/2 of surface Ti bonded to 5 Si, and to 2 C of the species; its sort is unchecked against measurements", "r²SCAN": 0.71, "RPBE": 0.66, "PBEsol": 0.65}, {"member": "bare CoSi₂(111), ending in a Si–Co–Si trilayer", "note": "2p3/2 of surface Si bonded to 3 Co and 3 Si, and to O of the species; its own record has a doubt; its sort is unchecked against measurements", "r²SCAN": 0.26, "RPBE": 0.22, "PBEsol": 0.23}, {"member": "bare NiSi(010), in the setting Pnma, whose b is the shortest axis", "note": "2p3/2 of surface Ni bonded to 4 Si, and to C of the species; its sort is unchecked against measurements", "r²SCAN": -0.04, "RPBE": -0.03, "PBEsol": -0.03}, {"member": "bare NiAl(110)", "note": "2p3/2 of surface Al bonded to 6 Ni and 3 Al, and to O and C of the species; its sort is unchecked against measurements", "r²SCAN": 0.58, "RPBE": 0.55, "PBEsol": 0.54}, {"member": "bare RuAl(110)", "note": "3d5/2 of surface Ru bonded to 6 Al and 4 Ru, and to C of the species; its sort is unchecked against measurements", "r²SCAN": 0.53, "RPBE": 0.5, "PBEsol": 0.49}], "agreement": {"margin": 0.1, "all methods": {"on_each_member's_sign": {"agree": 4, "disagree": 0, "too_close_to_tell": 1}, "on_each_pair's_order": {"agree": 9, "disagree": 0, "too_close_to_tell": 1}}, "RPBE against r²SCAN": {"on_each_member's_sign": {"agree": 4, "disagree": 0, "too_close_to_tell": 1}, "on_each_pair's_order": {"agree": 9, "disagree": 0, "too_close_to_tell": 1}, "mean_difference": -0.028, "mean_absolute_difference_as_percent_of_the_mean_size": 7.5, "mean_absolute_difference_in_changes_between_members_as_percent_of_their_mean_size": 7.1}, "PBEsol against r²SCAN": {"on_each_member's_sign": {"agree": 4, "disagree": 0, "too_close_to_tell": 1}, "on_each_pair's_order": {"agree": 9, "disagree": 0, "too_close_to_tell": 1}, "mean_difference": -0.032, "mean_absolute_difference_as_percent_of_the_mean_size": 8.5, "mean_absolute_difference_in_changes_between_members_as_percent_of_their_mean_size": 8.2}}}]}